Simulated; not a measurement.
{"formula": "CaTa2O6", "space_group": "P-31m", "property": "effective masses", "method": {"name": "r²SCAN without spin–orbit coupling or phonons, as the bare bands' conductivity masses, averaged over each edge's carriers at 300 K", "program": "The DFT code and BoltzTraP2 26.3.1", "known_error": "We have no test on bands as narrow as its holes', whose masses depend strongly on the functional, and whose real carriers often hop as small polarons, while in our tests the electrons' masses of 12 semiconductors were 8% off HSE06's."}, "notes": ["A carrier's mass is the harmonic mean over directions.", "The distance to the next band is the least at one k-point, among the states within 0.1 eV of the edge.", "Coordinates of k are in the reciprocal axes of the conventional cell.", "The remaining notes are on the crystal's structure and ground state.", "In a wide-gap oxide of Ti, V, Nb, Ta, Mo or W, the gap in r²SCAN is typically 0 to 15% below the measured edge of absorption, by our tests."], "values": {"electron_mass_mₑ": 2.1, "electron_masses_by_direction_mₑ": {"in the ab plane": 1.8, "along c": 3.1}, "electron_density_of_states_mass_mₑ": 3.8, "effective_density_of_conduction_states_at_300_K_per_cm3": 1.9e+20, "conduction_bottom_at": "M", "distance_to_the_next_conduction_band_eV": 0.12, "hole_mass_mₑ": 3.5, "hole_masses_by_direction_mₑ": {"in the ab plane": 4.0, "along c": 2.8}, "hole_density_of_states_mass_mₑ": 9.2, "effective_density_of_valence_states_at_300_K_per_cm3": 7e+20, "valence_top_at": "near k = (0.37, 0, 0)", "distance_to_the_next_valence_band_eV": 0.0}, "structure": {"cell": {"a": 5.277, "c": 4.96}, "sites": [["Ca", "1a", 0, 0, 0], ["Ta", "2d", "1/3", "2/3", 0.5], ["O", "6k", 0.37, 0, 0.283]], "relaxed_in": "r²SCAN", "starting_structure": "a calculated one from the Alexandria database"}, "ground_state": {"method": "r²SCAN", "program": "dft", "energy_above_hull_meV_per_atom": 46, "magnetic_order": "none"}, "notes_on_the_results": {"notes": ["The remaining notes are on the crystal's structure and ground state.", "The crystal lies 46 meV per atom above another structure of this formula, a measured one (COD 9012587) in space group Pnma."]}, "run_times": {"this_property": ["r²SCAN single point with band energies, 3 runs (9 atoms, 96 k-points): from 7 s (bands at 1 k-point) to 14 s (bands at 70 k-points) on 4 vCPUs (AMD EPYC), summing to 31 s.", "r²SCAN single point with band energies, 3 runs (9 atoms, 96 k-points): from 11 s (bands at 279 k-points) to 12 s (bands at 320 k-points) on 16 vCPUs (AMD EPYC), summing to 34 s.", "BoltzTraP2, band interpolation and Boltzmann transport (9 atoms, 7 bands, 353 irreducible k-points): 14 s on 4 vCPUs (AMD EPYC).", "Together these used 12 vCPU-minutes."]}}